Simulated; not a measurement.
{"formula": "Zr3InN", "space_group": "P4/mbm", "property": "relaxed structure and formation energy", "method": {"name": "r²SCAN", "program": "dft", "known_error": "On compounds other than oxides and halides in our tests, it missed measured formation enthalpies by 0.06 eV per atom and volumes by 1.6% on average. Its competing phases and elements may have used one too. Put on one zero, their energies agreed within 0.13 meV per atom in nine of ten, but about one magnetic run in fifty ended in another state."}, "notes": ["The hull is built from a list of measured and predicted phases of these elements, in the same method. Most of those were relaxed by a learned potential and then loosely by DFT, which in a few left the potential's cell as it was.", "In our tests the cohesive energies of 22 transition metals missed by 0.4 eV per atom on average, and a compound carries its elements' errors in proportion.", "The states at the Fermi level are averaged over about 0.1 eV.", "A label such as Zr1 counts that element's sites, in the structure's order.", "The formation energy is relative to ω-Zr (lower in r²SCAN than its usual form), tetragonal In and N₂ molecules."], "values": {"formation_energy_eV_per_atom": -0.993, "energy_above_hull_meV_per_atom": 67, "cohesive_energy_eV_per_atom": 5.84, "band_gap_eV": 0.0, "states_at_fermi_level_per_eV_per_atom": 0.47, "unenhanced_sommerfeld_coefficient_mJ_per_K2_per_mol_of_atoms": 1.11, "density_g_per_cm3": 7.28, "volume_Å3_per_atom": 18.37, "magnetic_order": "none", "dimensions_of_bonding": 3, "is_polar": false, "nearest_neighbours_Å": {"Zr–N": 2.22, "Zr–In": 3.0}, "neighbours": {"Zr1": "2 N at 2.39 Å (180° apart), 4 In at 3.10 Å and 8 Zr at 3.27 Å", "Zr2": "2 N at 2.22 Å (160° apart), 4 In (2 at 3.00 and 2 at 3.51 Å) and 9 Zr (4 at 3.15, 4 at 3.27 and 1 at 3.62 Å)", "In": "12 Zr (4 at 3.00, 4 at 3.10 and 4 at 3.51 Å)", "N": "6 Zr (4 at 2.22 and 2 at 2.39 Å) [NZr₆ octahedron]"}, "lowest_mixture_of_other_formulas": [{"formula": "Zr2N", "space_group": "P4_2/mnm", "share_of_atoms": 0.36, "formation_energy_eV_per_atom": -1.38, "structure_is_from": "the Materials Project"}, {"formula": "Zr5In3", "space_group": "I4/mcm", "share_of_atoms": 0.32, "formation_energy_eV_per_atom": -0.375, "structure_is_by_analogy": true}, {"formula": "Zr2InN", "space_group": "P6_3/mmc", "share_of_atoms": 0.32, "formation_energy_eV_per_atom": -1.223, "structure_is_from": "the Materials Project"}], "energy_above_that_mixture_meV_per_atom": 15}, "structure": {"cell": {"a": 6.199, "c": 4.781}, "sites": [["Zr", "2a", 0, 0, 0], ["Zr", "4h", 0.2066, 0.7066, 0.5], ["In", "2d", 0, 0.5, 0], ["N", "2b", 0, 0, 0.5]], "relaxed_in": "r²SCAN", "before_relaxation": {"source": "a calculated one from the Alexandria database", "space_group": "P4/mbm", "cell": {"a": 6.263, "c": 4.749}, "sites": [["Zr", "2a", 0, 0, 0], ["Zr", "4h", 0.2112, 0.7112, 0.5], ["In", "2d", 0, 0.5, 0], ["N", "2b", 0, 0, 0.5]]}}, "notes_on_the_results": {"notes": ["DFT reaches this structure both by itself and after a learned potential has taken the relaxation's first steps. No distortion of lower symmetry was looked for, except any that an order of spins or orbitals brings, so the crystal may be unstable against one.", "The crystal lies 67 meV per atom above another structure of this formula, one built by analogy with a form of Zr₃AlN, in space group Cmcm. That structure has a formation energy of −1.060 eV per atom and 18.5 Å³ per atom, and is listed with 10 atoms in its primitive cell. On its own mesh of k-points, that structure's gap is zero in r²SCAN.", "No lower state came from starting with parallel or opposed spins."]}, "run_times": {"relaxation_and_ground_state": ["The learned potential PET-MAD, first guess at the structure, which DFT may not use (10 atoms): 19 s on 4 vCPUs (AMD EPYC).", "r²SCAN single point, 10 runs (10 atoms): from 9 s (160 k-points, light settings) to 17 s (160 k-points, spin-polarised, light settings) on 4 vCPUs (AMD EPYC), summing to 2.3 min.", "r²SCAN single point, 4 runs (20 atoms, spin-polarised, light settings): from 12 s (100 k-points) to 19 s (80 k-points) on 16 vCPUs (AMD EPYC), summing to 60 s.", "r²SCAN relaxation, 3 runs (10 atoms): from 25 s (72 k-points, spin-polarised, 5 steps) to 32 s (200 k-points, 9 steps) on 4 vCPUs (AMD EPYC), summing to 84 s.", "r²SCAN relaxation (10 atoms, 448 k-points, 3 steps): 10 s on 16 vCPUs (AMD EPYC).", "r²SCAN single point with band energies (10 atoms, 250 k-points, bands at 138 k-points): 11 s on 16 vCPUs (AMD EPYC).", "Together these used 38 vCPU-minutes."]}}